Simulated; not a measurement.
{"formula": "C20H15N3O2", "space_group": "P-1", "property": "spin–orbit splittings at the band edges", "method": {"name": "r²SCAN with spin–orbit coupling", "program": "dft", "known_error": "In our tests on 11 semiconductors with no atom heavier than tellurium, r²SCAN's split-off energies were typically 5% under the measured ones (in Carrier and Wei, arXiv:cond-mat/0403409), while its gaps are usually too narrow, and its spin splittings have had only one test against measurement (Sakano et al., arXiv:1205.3005)."}, "notes": ["The bands, and so the gap, were made self-consistent with spin–orbit coupling, with no atom moved.", "The crystal has an inversion, which with time reversal keeps every level twofold, so no band's spins are split.", "Coordinates of k are in the reciprocal axes of the conventional cell.", "The remaining notes are on the crystal's structure and ground state.", "In a crystal of molecules, the gap in r²SCAN+rVV10 was typically 35 to 45% narrower than by G₀W₀ in our tests."], "values": {"r²SCAN_gap_without_the_coupling_eV": 2.53, "r²SCAN_gap_with_the_coupling_eV": 2.53, "valence_top_at": "Γ", "conduction_bottom_at": "zone-boundary point k = (0, 0.5, 0)", "valence_spin_splitting_meV": 0, "valence_spin_splitting_coefficient_α_eV_Å": 0, "conduction_spin_splitting_meV": 0, "conduction_spin_splitting_coefficient_α_eV_Å": 0}, "structure": {"cell": {"a": 8.091, "b": 9.932, "c": 9.884, "alpha": 84.53, "beta": 85.12, "gamma": 78.4}, "sites": [["C", "2i", 0.0098, 0.1675, 0.1051], ["C", "2i", 0.0128, 0.9614, 0.8272], ["C", "2i", 0.0587, 0.3509, 0.6209], ["C", "2i", 0.0618, 0.2749, 0.5055], ["C", "2i", 0.0945, 0.7207, 0.5498], ["C", "2i", 0.1331, 0.9343, 0.1865], ["C", "2i", 0.1357, 0.7259, 0.9134], ["C", "2i", 0.1758, 0.9808, 0.7772], ["C", "2i", 0.213, 0.3483, 0.6826], ["C", "2i", 0.217, 0.2, 0.4518], ["C", "2i", 0.2283, 0.5727, 0.378], ["C", "2i", 0.2391, 0.6442, 0.4923], ["C", "2i", 0.2471, 0.5018, 0.0099], ["C", "2i", 0.2878, 0.961, 0.1374], ["C", "2i", 0.2958, 0.093, 0.0739], ["C", "2i", 0.2931, 0.7467, 0.8614], ["C", "2i", 0.3116, 0.8746, 0.7935], ["C", "2i", 0.3123, 0.4188, 0.8887], ["C", "2i", 0.3628, 0.2745, 0.6275], ["C", "2i", 0.3633, 0.2013, 0.5122], ["H", "2i", 0.0983, 0.7775, 0.6373], ["H", "2i", 0.0765, 0.4703, 0.8205], ["H", "2i", 0.1204, 0.8337, 0.2348], ["H", "2i", 0.1914, 0.0796, 0.7271], ["H", "2i", 0.203, 0.4308, 0.0894], ["H", "2i", 0.2178, 0.1422, 0.3638], ["H", "2i", 0.3417, 0.5123, 0.3304], ["H", "2i", 0.3604, 0.6377, 0.5339], ["H", "2i", 0.3498, 0.5425, 0.0459], ["H", "2i", 0.4011, 0.882, 0.1453], ["H", "2i", 0.4047, 0.6673, 0.8757], ["H", "2i", 0.4168, 0.1175, 0.0347], ["H", "2i", 0.4372, 0.8888, 0.7556], ["H", "2i", 0.4791, 0.2725, 0.6744], ["H", "2i", 0.4833, 0.144, 0.4723], ["O", "2i", 0.1047, 0.6084, 0.9837], ["O", "2i", 0.4578, 0.3525, 0.8814], ["N", "2i", 0.0854, 0.5745, 0.3227], ["N", "2i", 0.1634, 0.193, 0.0572], ["N", "2i", 0.1974, 0.4232, 0.7957]], "relaxed_in": "r²SCAN+rVV10", "starting_structure": "a measured one from the Crystallography Open Database"}, "ground_state": {"method": "r²SCAN+rVV10", "program": "dft", "energy_above_hull_meV_per_atom": 210, "magnetic_order": "none"}, "notes_on_the_results": {"notes": ["Without the coupling, neither edge is a threefold level that lies clear of the other bands, so no split-off energy is given.", "The remaining notes are on the crystal's structure and ground state.", "Its volume ends 6% smaller than in the measured structure from which it began. The calculation leaves out thermal and zero-point expansion."]}, "run_times": {"this_property": ["r²SCAN single point, 2 runs (80 atoms): 13 s (12 k-points) and 68 s (60 k-points) on 16 vCPUs (Intel Xeon).", "r²SCAN single point with band energies, 2 runs (80 atoms, 12 k-points): 46 s (bands at 29 k-points) and 67 s (bands at 86 k-points) on 16 vCPUs (Intel Xeon).", "r²SCAN+SOC single point with band energies (80 atoms, 12 k-points, with a search for the band edges over many further k-points): 46 s on 16 vCPUs (Intel Xeon).", "Together these used 64 vCPU-minutes."]}}